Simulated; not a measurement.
{"formula": "VMoNi2", "space_group": "P4/mmm", "property": "relaxed structure and formation energy", "method": {"name": "r²SCAN", "program": "dft", "known_error": "On alloys and other crystals with few anions or none in our tests, it missed measured formation enthalpies by 0.05 eV per atom and volumes by 1.5% on average. Its competing phases and elements may have used any of our builds. Put on one zero, their energies agreed within 0.13 meV per atom in nine of ten, but about one magnetic run in fifty ended in another state."}, "notes": ["A learned potential took the relaxation's first steps, and DFT finished it. No distortion of lower symmetry was looked for, except any that an order of spins or orbitals brings, so the crystal may be unstable against one.", "The hull is built from a list of measured and predicted phases of these elements, in the same method. Most of those were relaxed by a learned potential and then loosely by DFT, which in a few left the potential's cell as it was.", "In our tests the cohesive energies of 22 transition metals missed by 0.4 eV per atom on average, and a compound carries its elements' errors in proportion.", "The states at the Fermi level are averaged over about 0.1 eV.", "The formation energy is relative to bcc V, bcc Mo and ferromagnetic fcc Ni.", "Our list of phases has no other structure of this formula, so none was compared."], "structure": {"cell": {"a": 3.609, "c": 3.757}, "sites": [["V", "1a", 0, 0, 0], ["Mo", "1c", 0.5, 0.5, 0], ["Ni", "2e", 0, 0.5, 0.5]], "relaxed_in": "r²SCAN", "before_relaxation": {"source": "a calculated one from the Alexandria database", "space_group": "P4/mmm", "cell": {"a": 3.648, "c": 3.782}, "sites": [["V", "1a", 0, 0, 0], ["Mo", "1c", 0.5, 0.5, 0], ["Ni", "2e", 0, 0.5, 0.5]]}}, "values": {"formation_energy_eV_per_atom": -0.086, "energy_above_hull_meV_per_atom": 98, "cohesive_energy_eV_per_atom": 4.99, "band_gap_eV": 0.0, "states_at_fermi_level_per_eV_per_atom": 0.7, "unenhanced_sommerfeld_coefficient_mJ_per_K2_per_mol_of_atoms": 1.65, "density_g_per_cm3": 8.97, "volume_Å3_per_atom": 12.23, "magnetic_order": "none", "dimensions_of_bonding": 3, "is_polar": false, "nearest_neighbours_Å": {"Ni–Ni": 2.55, "V–Mo": 2.55}, "neighbours": {"V": "4 Mo at 2.55 Å and 8 Ni at 2.60 Å [cuboctahedron]", "Mo": "4 V at 2.55 Å and 8 Ni at 2.60 Å [cuboctahedron]", "Ni": "4 Ni at 2.55 Å, 4 V at 2.60 Å and 4 Mo at 2.60 Å [cuboctahedron]"}, "shortest_distances_of_other_pairs_Å": {"V–V": 3.61, "Mo–Mo": 3.61}, "lowest_mixture_of_other_formulas": [{"formula": "VNi3", "space_group": "I4/mmm", "share_of_atoms": 0.667, "formation_energy_eV_per_atom": -0.223, "structure_is_from": "the Materials Project"}, {"formula": "V2Mo7", "space_group": "P-3m1", "share_of_atoms": 0.25, "formation_energy_eV_per_atom": -0.098, "structure_is_by_analogy": true}, {"formula": "VMo2", "space_group": "I4/mmm", "share_of_atoms": 0.083, "formation_energy_eV_per_atom": -0.131, "structure_is_from": "Alexandria"}], "energy_above_that_mixture_meV_per_atom": 98}, "notes_on_the_results": {"notes": ["No lower state came from starting with parallel or opposed spins."]}, "run_times": {"relaxation_and_ground_state": ["The learned potential PET-OMat, first guess at the structure, which DFT may not use (4 atoms): 12 s on 4 vCPUs (AMD EPYC).", "r²SCAN single point, 10 runs: from 5 s (4 atoms, 600 k-points, spin-polarised, light settings) to 39 s (8 atoms, 300 k-points, spin-polarised, light settings) on 4 vCPUs (Intel Xeon), summing to 3.0 min.", "r²SCAN relaxation (4 atoms, 700 k-points, 6 steps): 8 s on 4 vCPUs (Intel Xeon).", "r²SCAN relaxation (4 atoms, 4,056 k-points, 4 steps): 10 s on 16 vCPUs (AMD EPYC).", "r²SCAN single point with band energies (4 atoms, 864 k-points, bands at 370 k-points): 17 s on 4 vCPUs (Intel Xeon).", "Together these used 17 vCPU-minutes."]}}